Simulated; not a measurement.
{"formula": "MnCu2Zn8", "space_group": "P-1", "property": "electric field gradients and quadrupole couplings", "method": {"name": "r²SCAN", "program": "dft", "known_error": "In our tests on 74 crystals, none a known magnet or with a U, 83 quadrupole couplings lay typically 10% from the measured ones, but small ones can be far off, and in four salts with nearly degenerate d orbitals Fe's Mössbauer splittings were mostly 1.6 to 3 times too large."}, "notes": ["The gradients are for atoms at rest. Vzz is the tensor's principal value of largest size. A coupling is the size of eQVzz/h, for the isotope's tabulated quadrupole moment Q (Stone, IAEA, INDC(NDS)-0833, 2021). A site's number counts its element's sites in the structure's order.", "At Mn, Zn1, Zn2, Zn3 and Zn4, a coarser mesh of k-points may change the gradient by up to a quarter, or by 0.04 × 10²¹ V/m² where it is small.", "The gradients are those of the magnetic state, whose order, uneven filling of the orbitals or slight distortion can give a site a gradient or an asymmetry that the structure's symmetry forbids. Where it makes a site's atoms differ, the largest is given. An NQR line leaves out the hyperfine field of that order, which would split it.", "The remaining notes are on the crystal's structure and ground state.", "r²SCAN can give a metal moments that are too large, or that the real one lacks, and can choose the wrong order."], "caution": "Some of these results are doubtful; see the notes after them.", "structure": {"cell": {"a": 4.55, "b": 4.671, "c": 7.068, "alpha": 96.09, "beta": 91.59, "gamma": 98.18}, "sites": [["Mn", "1a", 0, 0, 0], ["Cu", "2i", 0.3725, 0.1744, 0.7257], ["Zn", "2i", 0.0845, 0.5505, 0.1841], ["Zn", "2i", 0.1762, 0.0886, 0.3647], ["Zn", "2i", 0.2803, 0.6381, 0.5484], ["Zn", "2i", 0.4565, 0.7241, 0.9104]], "relaxed_in": "r²SCAN", "starting_structure": "a calculated one from the Alexandria database"}, "values": {"sites": {"Mn": {"Vzz_1e21_V_per_m2": 1.34, "asymmetry": 0.39, "isotope": "55Mn", "quadrupole_coupling_size_MHz": 10.7, "highest_NQR_line_MHz": 3.12}, "Cu": {"Vzz_1e21_V_per_m2": -1.17, "asymmetry": 0.34, "Vzz_axis": "along its bonds to Mn and Zn", "isotope": "63Cu", "quadrupole_coupling_size_MHz": 6.23, "highest_NQR_line_MHz": 3.17}, "Zn1": {"Vzz_1e21_V_per_m2": -2.24, "asymmetry": 0.53, "isotope": "67Zn", "quadrupole_coupling_size_MHz": 6.61, "highest_NQR_line_MHz": 1.89}, "Zn2": {"Vzz_1e21_V_per_m2": 1.4, "asymmetry": 0.99, "isotope": "67Zn", "quadrupole_coupling_size_MHz": 4.14, "highest_NQR_line_MHz": 1.1}, "Zn3": {"Vzz_1e21_V_per_m2": 1.36, "asymmetry": 0.37, "isotope": "67Zn", "quadrupole_coupling_size_MHz": 4.02, "highest_NQR_line_MHz": 1.18}, "Zn4": {"Vzz_1e21_V_per_m2": -1.03, "asymmetry": 0.69, "isotope": "67Zn", "quadrupole_coupling_size_MHz": 3.05, "highest_NQR_line_MHz": 0.848}}}, "ground_state": {"method": "r²SCAN", "program": "dft", "energy_above_hull_meV_per_atom": 61, "magnetic_order": "antiferromagnetic"}, "notes_on_the_results": {"notes": ["At Cu, a coarser mesh of k-points changes the gradient by 6%.", "By Löwdin's projections, Cu's d orbitals hold 9.81 electrons, and dxy + dx²−y² − (dxz + dyz)/2 − dz² is +0.01, with z along the axis of Vzz. These counts move charge from anions to cations, so they compare only between sites with like neighbours, and to about 0.03 electron. A positive imbalance makes Vzz more positive, but uneven p orbitals, which aren't counted, often outweigh it.", "Where the asymmetry is near 1, Vzz's sign and axis say little.", "The remaining notes are on the crystal's structure and ground state.", "A non-collinear magnetic order, of which none was calculated, is likely to be lower."]}, "run_times": {"this_property": ["r²SCAN single point with electric field gradients, 2 runs (22 atoms, spin-polarised): 1.9 min (330 k-points) and 7.0 min (756 k-points) on 16 vCPUs (AMD EPYC).", "r²SCAN single point (22 atoms, 297 k-points, spin-polarised): 1.7 min on 16 vCPUs (AMD EPYC).", "Together these used 2.8 vCPU-hours."]}}